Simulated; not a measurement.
{"material": "amorphous Si₈₄Ti₁₆ oxide", "family": "silicate glasses and oxynitrides", "design": {"base": "Si", "second": "Ti", "second_percent": 16, "third": null, "third_percent": 0, "fourth": null, "fourth_percent": 0, "nitrogen": 0}, "nominal_atomic_percent": {"O": 66.67, "Si": 28.0, "Ti": 5.33}, "method": "One cell of this glass, which learned potentials quenched from the melt and DFT then relaxed. One cell's values scatter about the glass's. Springs kept the hot anions from pairing. So fast a quench leaves more disorder than a real glass has, and the composition may really crystallise or unmix. VASP then calculated the cells in r²SCAN+rVV10 at one k-point, without spin. A cell counts as relaxed if no force is over 0.15 eV/Å. A learned potential proposes how the ions follow a strain or a field, and directions in which it slides are pinned. That can leave one cell's modulus a fifth too high. The moduli are Voigt's averages, an upper bound. Neighbours are counted within 1.32 times the cation's usual distance to its three nearest anions, and their means are over the cations. The mean bond length averages each kind of bond's median. The formation energy is from the elements' crystals and molecules, whose runs had their own cutoff and k-meshes, with no correction. The electrons' responses are plain r²SCAN's. The spectrum is of independent electrons on a finer mesh, with the empty bands raised by HSE06's shift. Tauc's line is fitted where α is 30,000 to 100,000 per cm, and no gap is given where it ends well below the cells' lowest transitions. The index is at 633 nm, from ε∞ in a finite field, with that spectrum's dispersion.", "check_against_measurements": {"summary": "Against measurements on dense films and bulk glasses of oxides and oxynitrides, this method's mean error, and its root-mean-square error in a change, were: density 1% low and 5% (45 cases); Young's modulus 18% low and 21% (29 cases); index 1% high and 3% (34 cases); dielectric constant κ 3% low and 37% (76 cases); Tauc gap 13% low and 23% (31 cases, and 1 with no value). Over amorphous materials of all sorts, they were 1% high and 2% for 50 bond lengths, and 1% high and 13% for 53 coordination numbers. No formation energy or thermal conductivity was compared.", "properties": {"density": {"bar": "met", "least_change_taken_as_resolved": "12%"}, "Young's modulus": {"bar": "missed, with an error in a change of 21% (23% among films), against a bar of 11% and 64% for predicting no change", "least_change_taken_as_resolved": "26%"}, "refractive index": {"bar": "missed, with an error in a change of 4.1% among films, against a bar of 3.5% and 19% for predicting no change", "least_change_taken_as_resolved": "7%"}, "dielectric constant κ": {"bar": "missed, with an error in a change of 37% (45% among films), against a bar of 15% and 90% for predicting no change", "least_change_taken_as_resolved": "57%"}, "Tauc gap": {"bar": "missed, with an error in a change of 23%, against a bar of 9% and 39% for predicting no change", "least_change_taken_as_resolved": "26%"}, "mean bond length": {"bar": "missed, with an error in a change of 2.7% among films, against a bar of 2% and 22% for predicting no change", "least_change_taken_as_resolved": "4%"}, "mean coordination number": {"bar": "missed, with an error in a change of 13% (15% among films), against a bar of 10% and 69% for predicting no change", "least_change_taken_as_resolved": "17%"}}}, "atoms_in_the_cell": {"O": 66, "Si": 28, "Ti": 5}, "density_g_per_cm3": 2.406, "youngs_modulus_gpa": 58.225, "mean_coordination": 4.03, "mean_bond_length_angstrom": 1.651, "formation_energy_ev_per_atom": -2.996, "static_dielectric_constant": 4.525, "refractive_index": 1.558, "tauc_gap_ev": 5.603, "bulk_modulus_gpa": 36.456, "shear_modulus_gpa": 23.595, "electronic_dielectric_constant": 2.386, "hse06_gap_between_levels_at_gamma_ev": 5.748, "failures": [], "structure_from_the_learned_potential": {"cubic_cell_side_angstrom": 11.319, "positions_angstrom": {"O": [[9.023, 2.85, 4.717], [2.166, 5.427, 5.207], [8.689, 6.375, 7.282], [2.717, 4.458, 2.811], [5.015, 1.238, 10.818], [10.437, 0.116, 8.425], [8.498, 8.109, 0.45], [8.507, 8.359, 3.2], [5.241, 5.789, 10.122], [1.413, 9.867, 7.156], [10.551, 9.106, 9.086], [10.487, 1.24, 0.582], [2.646, 5.413, 7.718], [6.976, 7.612, 8.879], [6.308, 9.928, 1.311], [9.112, 10.658, 1.685], [7.308, 0.869, 6.321], [10.14, 7.482, 5.54], [8.143, 9.809, 8.079], [1.664, 1.054, 7.638], [7.334, 3.237, 2.795], [3.74, 8.757, 5.331], [3.614, 3.421, 0.472], [3.225, 6.038, 0.328], [6.234, 3.099, 7.039], [1.735, 10.056, 10.109], [5.282, 7.66, 0.642], [7.355, 4.956, 9.101], [1.565, 2.354, 1.359], [4.615, 8.877, 2.914], [0.794, 3.681, 8.294], [7.011, 0.753, 3.642], [3.538, 9.623, 0.669], [7.146, 1.412, 8.877], [11.226, 2.392, 6.201], [1.159, 4.877, 0.849], [9.059, 5.163, 3.299], [2.516, 3.134, 6.401], [4.589, 4.764, 5.958], [3.757, 10.995, 6.667], [5.78, 10.401, 5.093], [6.124, 3.523, 11.138], [3.539, 7.978, 9.998], [6.171, 10.113, 9.717], [9.232, 6.582, 9.818], [8.854, 2.778, 7.328], [0.459, 0.562, 2.797], [7.077, 4.626, 5.018], [0.487, 5.837, 3.29], [8.875, 10.814, 10.41], [8.419, 10.235, 5.107], [10.145, 4.753, 5.932], [1.174, 5.867, 9.831], [10.702, 3.13, 2.379], [5.233, 2.007, 1.959], [2.753, 7.15, 3.385], [0.09, 6.223, 7.553], [10.101, 5.997, 0.89], [1.609, 0.219, 5.112], [5.427, 2.658, 4.524], [2.175, 9.75, 3.351], [1.433, 7.826, 0.243], [5.571, 9.137, 7.333], [11.043, 9.805, 4.159], [7.702, 1.191, 0.377], [7.519, 5.665, 0.286]], "Si": [[0.116, 1.795, 1.809], [6.236, 2.115, 3.206], [1.196, 2.563, 7.164], [4.982, 2.557, 0.451], [3.278, 8.631, 3.768], [2.524, 8.92, 10.914], [4.376, 6.877, 10.88], [2.059, 5.717, 3.642], [5.825, 3.784, 5.637], [6.555, 4.931, 10.521], [8.854, 6.581, 0.07], [1.648, 6.216, 11.311], [6.684, 9.166, 8.509], [9.108, 0.401, 0.462], [9.406, 10.285, 8.963], [10.13, 6.238, 6.56], [0.984, 10.752, 3.827], [8.049, 6.391, 8.73], [2.326, 3.781, 1.375], [8.155, 4.011, 3.95], [2.162, 11.192, 6.581], [9.82, 3.179, 6.089], [7.156, 11.24, 5.037], [7.403, 2.044, 7.416], [4.72, 9.793, 6.128], [3.032, 4.678, 6.325], [1.147, 5.296, 8.347], [4.925, 9.084, 1.351]], "Ti": [[10.567, 4.969, 2.317], [9.546, 8.921, 4.576], [0.572, 10.279, 8.701], [6.599, 0.496, 10.336], [8.001, 9.244, 1.717]]}}, "structure_relaxed_by_dft": {"cubic_cell_side_angstrom": 11.284, "positions_angstrom": {"O": [[9.004, 2.839, 4.675], [2.117, 5.39, 5.211], [8.636, 6.34, 7.219], [2.687, 4.436, 2.819], [4.971, 1.237, 10.752], [10.388, 0.106, 8.379], [8.474, 8.121, 0.368], [8.53, 8.261, 3.14], [5.205, 5.747, 10.134], [1.413, 9.816, 7.152], [10.531, 9.072, 9.065], [10.45, 1.247, 0.573], [2.637, 5.405, 7.715], [6.935, 7.56, 8.865], [6.311, 9.922, 1.322], [9.107, 10.611, 1.69], [7.333, 0.868, 6.286], [10.137, 7.467, 5.52], [8.11, 9.75, 8.056], [1.635, 1.038, 7.642], [7.304, 3.217, 2.755], [3.712, 8.74, 5.33], [3.613, 3.447, 0.461], [3.195, 6.055, 0.385], [6.2, 3.074, 7.016], [1.732, 10.064, 10.101], [5.286, 7.653, 0.647], [7.312, 4.915, 9.061], [1.567, 2.349, 1.31], [4.622, 8.839, 2.921], [0.778, 3.677, 8.295], [7.002, 0.733, 3.609], [3.546, 9.624, 0.684], [7.146, 1.392, 8.848], [11.199, 2.375, 6.179], [1.136, 4.875, 0.865], [9.02, 5.159, 3.249], [2.515, 3.114, 6.415], [4.567, 4.751, 5.924], [3.745, 10.978, 6.68], [5.751, 10.387, 5.093], [6.13, 3.495, 11.129], [3.515, 7.96, 9.992], [6.156, 10.058, 9.726], [9.216, 6.535, 9.74], [8.832, 2.798, 7.3], [0.48, 0.573, 2.777], [7.057, 4.602, 4.989], [0.465, 5.856, 3.283], [8.859, 10.769, 10.384], [8.382, 10.16, 5.061], [10.145, 4.742, 5.886], [1.173, 5.875, 9.827], [10.689, 3.143, 2.375], [5.19, 1.971, 1.943], [2.759, 7.116, 3.388], [0.07, 6.217, 7.558], [10.112, 6.044, 0.859], [1.599, 0.208, 5.105], [5.41, 2.633, 4.499], [2.179, 9.72, 3.32], [1.411, 7.845, 0.283], [5.541, 9.106, 7.328], [11.011, 9.777, 4.126], [7.659, 1.163, 0.388], [7.526, 5.654, 0.272]], "Si": [[0.121, 1.804, 1.791], [6.214, 2.089, 3.176], [1.184, 2.555, 7.167], [4.956, 2.544, 0.441], [3.274, 8.6, 3.763], [2.515, 8.922, 10.909], [4.357, 6.86, 10.876], [2.032, 5.701, 3.648], [5.802, 3.765, 5.61], [6.54, 4.903, 10.498], [8.849, 6.584, 0.031], [1.618, 6.233, 0.029], [6.652, 9.116, 8.504], [9.078, 0.391, 0.465], [9.37, 10.24, 8.934], [10.099, 6.218, 6.534], [0.992, 10.722, 3.803], [8.008, 6.345, 8.675], [2.316, 3.781, 1.366], [8.13, 3.997, 3.906], [2.148, 11.154, 6.578], [9.798, 3.171, 6.049], [7.143, 11.199, 5.012], [7.392, 2.041, 7.39], [4.696, 9.771, 6.127], [3.016, 4.664, 6.321], [1.136, 5.296, 8.346], [4.93, 9.075, 1.362]], "Ti": [[10.539, 4.982, 2.285], [9.526, 8.868, 4.525], [0.574, 10.256, 8.685], [6.562, 0.494, 10.303], [7.997, 9.199, 1.699]]}}, "run_times": ["melt and quench on the learned potential PET-MAD-S 1.6 (with VASP's single points, to correct its pressure), 6 runs (99 to 102 atoms): 3,341 to 6,686 s each on 4 vCPUs (AMD EPYC, Intel Xeon).", "r²SCAN+rVV10 relaxation in VASP, 6 runs (99 to 102 atoms): 630 to 1,566 s each on 16 vCPUs (AMD EPYC, Intel Xeon).", "r²SCAN response to a field in VASP, 4 runs (99 to 102 atoms): 742 to 2,095 s each on 16 vCPUs (AMD EPYC, Intel Xeon).", "r²SCAN+rVV10 force constants in VASP, 4 runs (99 to 102 atoms): 729 to 993 s each on 16 vCPUs (AMD EPYC).", "r²SCAN+rVV10 elastic constants in VASP, 6 runs (99 to 102 atoms): 764 to 2,666 s each on 16 vCPUs (AMD EPYC, Intel Xeon).", "HSE06 levels in VASP, 4 runs (99 to 102 atoms): 142 to 205 s each on 16 vCPUs (AMD EPYC, Intel Xeon).", "r²SCAN optical spectrum in VASP, 4 runs (99 to 102 atoms): 372 to 1,116 s each on 16 vCPUs (AMD EPYC, Intel Xeon).", "r²SCAN response to a field in VASP (again, by damped steps, as the Born charges had missed their sum rule), 2 runs (99 to 102 atoms): 2,540 to 3,065 s each on 16 vCPUs (AMD EPYC)."]}